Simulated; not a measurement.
{"formula": "CaZn4", "space_group": "I4/mmm", "property": "Bader charges", "method": {"name": "r²SCAN, with Bader's analysis of the density", "program": "our DFT code", "known_error": "In our tests on over 100 crystals, our DFT code's and VASP's mean charges of an element differed by 0.01 e in the median, and by about 0.3 e at most, in perchlorates, where our DFT code's match a calculation with all the electrons."}, "notes": ["Sites are numbered by element in the order of the structure's list, and are given only where an element's atoms differ by 0.05 e or more.", "A Bader charge is not an oxidation state: in a salt it's usually smaller, and in an alloy it also counts how the atoms share the space.", "Our own script averages the atoms' charges, and gives any maximum of the density on a bond between two like atoms of a non-metal or metalloid to those atoms.", "Electrons between the atoms, as in an electride, count as an atom's unless the density has a maximum there."], "values": {"mean_charges_e": {"Ca": 1.4, "Zn": -0.35}, "charges_of_unlike_sites_e": {"Zn1": -0.22, "Zn2": -0.48}, "mean_basin_volumes_Å3": {"Ca": 14.5, "Zn": 19.5}}, "structure": {"cell": {"a": 4.138, "c": 10.801}, "sites": [["Ca", "2a", 0, 0, 0], ["Zn", "4d", 0, 0.5, 0.25], ["Zn", "4e", 0, 0, 0.3851]], "relaxed_in": "r²SCAN", "starting_structure": "a calculated one from the Alexandria database"}, "ground_state": {"method": "r²SCAN", "program": "our DFT code", "energy_above_hull_meV_per_atom": 24, "magnetic_order": "none"}, "run_times": {"this_property": ["Our DFT code, r²SCAN single point with Bader charges (5 atoms, 972 k-points): 10 s on 4 vCPUs (AMD EPYC)."]}}